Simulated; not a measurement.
{"formula": "Y3AlN", "space_group": "Cmcm", "property": "Bader charges", "method": {"name": "r²SCAN, with Bader's analysis of the density", "program": "our DFT code", "known_error": "In our tests on over 100 crystals, our DFT code's and VASP's mean charges of an element differed by 0.01 e in the median, and by about 0.3 e at most, in perchlorates, where our DFT code's match a calculation with all the electrons."}, "notes": ["Sites are numbered by element in the order of the structure's list, and are given only where an element's atoms differ by 0.05 e or more.", "A Bader charge is not an oxidation state: in a salt it's usually smaller, and in an alloy it also counts how the atoms share the space.", "Our own script averages the atoms' charges, and gives any maximum of the density on a bond between two like atoms of a non-metal or metalloid to those atoms.", "Electrons between the atoms, as in an electride, count as an atom's unless the density has a maximum there.", "The remaining notes are on the crystal's structure and ground state.", "r²SCAN can give a metal moments that are too large, or that the real one lacks, and can choose the wrong order."], "values": {"mean_charges_e": {"Y": 1.39, "Al": -2.11, "N": -2.05}, "charges_of_unlike_sites_e": {"Y1": 1.13, "Y2": 1.52}, "mean_basin_volumes_Å3": {"Y": 18.5, "Al": 38.4, "N": 16.7}}, "structure": {"cell": {"a": 3.59, "b": 12.789, "c": 9.633}, "sites": [["Y", "4c", 0, 0.0457, 0.25], ["Y", "8f", 0, 0.3764, 0.0451], ["Al", "4c", 0, 0.7426, 0.25], ["N", "4a", 0, 0, 0]], "relaxed_in": "r²SCAN", "starting_structure": "a calculated one from the Alexandria database"}, "ground_state": {"method": "r²SCAN", "program": "our DFT code", "energy_above_hull_meV_per_atom": 97, "magnetic_order": "antiferromagnetic"}, "notes_on_the_results": {"notes": ["The remaining notes are on the crystal's structure and ground state.", "The crystal lies 97 meV per atom above another structure of this formula, one built by analogy with a form of Dy₃AlN, in space group Pm-3m."]}, "run_times": {"this_property": ["Our DFT code, r²SCAN single point with Bader charges (20 atoms, 216 k-points, spin-polarised): 1.7 min on 16 vCPUs (AMD EPYC)."]}}